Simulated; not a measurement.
{"formula": "C13H14N2", "space_group": "P-1", "property": "effective masses", "method": {"name": "r²SCAN+rVV10 without spin–orbit coupling or phonons, as the bare bands' conductivity masses, averaged over each edge's carriers at 300 K", "program": "The DFT code and BoltzTraP2 26.3.1"}, "notes": ["A carrier's mass is the harmonic mean over directions.", "The distance to the next band is the least at one k-point, among the states within 0.1 eV of the edge.", "A density-of-states mass gives the effective density of states at 300 K, and can lie under the conductivity mass where a band isn't parabolic.", "Coordinates of k are in the reciprocal axes of the conventional cell.", "The remaining notes are on the crystal's structure and ground state.", "In a crystal of molecules, the gap in r²SCAN+rVV10 was typically 35 to 45% narrower than by G₀W₀ in our tests."], "values": {"electron_mass_mₑ": 3.2, "electron_masses_by_direction_mₑ": {"at 16° from [10−1]": 1.6, "at 24° from [111]": 4.6, "at 5° from [1−10]": 11}, "electron_density_of_states_mass_mₑ": 4.1, "effective_density_of_conduction_states_at_300_K_per_cm3": 2.1e+20, "conduction_bottom_at": "zone-boundary point k = (0, 0.5, 0)", "distance_to_the_next_conduction_band_eV": 0.06, "hole_mass_mₑ": 6.1, "hole_masses_by_direction_mₑ": {"at 22° from [110]": 4.2, "at 13° from [011]": 5.8, "at 16° from [1−11]": 13}, "hole_density_of_states_mass_mₑ": 5.0, "effective_density_of_valence_states_at_300_K_per_cm3": 2.8e+20, "valence_top_at": "zone-boundary point k = (0, 0.5, 0)", "distance_to_the_next_valence_band_eV": 0.08}, "structure": {"cell": {"a": 6.944, "b": 7.361, "c": 10.74, "alpha": 106.84, "beta": 92.35, "gamma": 93.97}, "sites": [["C", "2i", 0.0068, 0.2929, 0.1483], ["C", "2i", 0.0328, 0.2435, 0.92], ["C", "2i", 0.0771, 0.7762, 0.9792], ["C", "2i", 0.1924, 0.3808, 0.167], ["C", "2i", 0.2115, 0.8071, 0.4641], ["C", "2i", 0.2212, 0.3334, 0.948], ["C", "2i", 0.2459, 0.0176, 0.5264], ["C", "2i", 0.2678, 0.1404, 0.449], ["C", "2i", 0.28, 0.8665, 0.0065], ["C", "2i", 0.2635, 0.0943, 0.6614], ["C", "2i", 0.309, 0.3345, 0.5066], ["C", "2i", 0.3044, 0.2903, 0.7202], ["C", "2i", 0.3278, 0.4104, 0.6414], ["H", "2i", 0.0283, 0.8041, 0.1797], ["H", "2i", 0.072, 0.7181, 0.7689], ["H", "2i", 0.0795, 0.771, 0.3999], ["H", "2i", 0.1974, 0.7308, 0.5369], ["H", "2i", 0.2603, 0.4398, 0.2647], ["H", "2i", 0.2547, 0.0827, 0.3435], ["H", "2i", 0.25, 0.0009, 0.7229], ["H", "2i", 0.2805, 1.0193, 0.055], ["H", "2i", 0.3323, 0.7553, 0.4054], ["H", "2i", 0.3284, 0.4294, 0.4469], ["H", "2i", 0.3623, 0.8048, 0.0709], ["H", "2i", 0.3556, 0.8477, 0.9172], ["H", "2i", 0.3613, 0.5621, 0.6866], ["H", "2i", 0.4566, 0.462, 0.8884], ["N", "2i", 0.2999, 0.4013, 0.0711], ["N", "2i", 0.3354, 0.3675, 0.8553]], "relaxed_in": "r²SCAN+rVV10", "starting_structure": "a measured one from the Crystallography Open Database"}, "ground_state": {"method": "r²SCAN+rVV10", "program": "dft", "energy_above_hull_meV_per_atom": 135, "magnetic_order": "none"}, "notes_on_the_results": {"notes": ["The remaining notes are on the crystal's structure and ground state.", "Its volume ends 7% smaller than in the measured structure from which it began. The calculation leaves out thermal and zero-point expansion."], "on_the_method": {"known_error": "We have no test on crystals of molecules or on bands as narrow as its electrons' and holes', whose masses depend strongly on the functional, and whose real carriers often hop as small polarons."}}, "run_times": {"this_property": ["r²SCAN+rVV10 single point with band energies, 6 runs (58 atoms, 18 k-points): from 9 s (bands at 58 k-points) to 46 s (bands at 320 k-points) on 16 vCPUs, summing to 2.6 min.", "BoltzTraP2, band interpolation and Boltzmann transport (58 atoms, 6 bands, 461 irreducible k-points): 4 s on 4 vCPUs (Intel Xeon).", "Together these used 42 vCPU-minutes."]}}